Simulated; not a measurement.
{"material": "amorphous InGaZnO₄", "defect": "Co in place of Ga", "method": "These results are calculated by density functional theory, in the hybrid HSE06 unless a key names another functional. The film is modelled by 6 periodic cells, with no surface, which were chosen from 8 for a low energy and a wide gap. First the learned potential PET-MAD-S 1.6 quenched them from the melt at about 60 K/ps, with springs to keep hot anions from pairing. r²SCAN then aged each by keeping whichever of over 100 local disturbances lowered it, and r²SCAN+rVV10 relaxed it to zero stress. Plain r²SCAN then relaxed its atoms once more. Each site is a random Ga atom of a cell. The film only relaxes about the defect, and isn't melted or annealed with it, so an impurity that was there during growth may be bonded otherwise. Our plane-wave PAW DFT code relaxed each charge at fixed volume and spin, first in r²SCAN (500 eV) from distorted starts and from the neighbouring charges' structures, and then in HSE06 (450 eV) from the best of those, at the k-point (¼, ¼, ¼), with Γ too for the band edges. Spin–orbit coupling and zero-point motion are left out. Charged cells have Kumagai and Oba's correction, and vertical levels that of Gake et al., both in our own code, with the film's dielectric constants from perturbation theory in r²SCAN, at Γ in one to three of its cells.", "known_error": "In our tests, mostly on vacancies, H and main-group guests in oxides and nitrides, a site's thermodynamic level in HSE06 moved by 0.05 eV in VASP at the same structures (root mean square), by 0.2 in a cell four times as large, and by 0.2 with 60% more starts, which moved a mean of six sites by 0.1. Most hardly moved, and a few by 1 eV or more. Those starts moved HSE06's vertical levels by 0.4 eV, and formation energies in both HSE06 and r²SCAN by 0.2, apart from two sites in Si₃N₄. Where we compared them, HSE06's gaps of such cells lay from about 1.5 eV under measured ones (SiO₂ and AlN) to about 1 over (Nb₂O₅), so whether a level near an edge is in a real film's gap isn't settled.", "check_against_measurements": "In HSE06, eleven vertical levels in amorphous oxides were 0.9 eV from measured absorption, photoemission and detrapping energies (root mean square), which misses our bar of 0.6, though an absorption also has the attraction that these leave out. The error in a change was 1.2 eV, against 2.1 for predicting none. HSE06's thermodynamic levels in two silicate glasses failed against redox potentials in melts: under 80% of pairs were in order, and changes were worse than predicting none. A melt compensates each charge and these cells don't, and the errors follow the defect's charge, by about 1 eV for each unit.", "definitions": "A level is the Fermi level at which two relaxed charges are equal in energy, whatever barrier lies between them. A vertical level keeps the atoms of its first charge, and has no attraction between electron and hole. Each method's edges are its own highest filled and lowest empty levels of the same cell with nothing added. They can be tail states, and they and the film's own traps can lie on the miscoordinated atoms that a fast quench leaves. U is the level at which a charge gains an electron less that at which it loses one. It is given only at sites where every carrier is on or beside the defect, and the spin on the Co changes in both steps with no bond between anions made or broken, so its mean needn't be the difference of the mean levels. A carrier counts as spread if under about half of it lies in a sphere of 15 atoms' volume. So small a cell can't hold a shallow, hydrogen-like state. A state with no unpaired electron is spin-restricted. Each method has its own state of each charge, which is the lowest that it found, except that one with a spread carrier has to be 0.7 eV lower to count, and one with a carrier trapped elsewhere 0.5 eV. Charges that weren't tried can be lower, as the film itself can trap further carriers. A bond is any contact within 0.45 Å of the covalent radii's sum that no third atom bridges at over 80°. Formation energies have the Fermi level at the method's own valence edge, and exchange atoms with fcc Co and α-Ga. They leave out what the glass itself gained, where undoing the defect shows a gain. If the Co held all the change, its formal valence would be the charge plus 3. An atom's spin or share is that in its Voronoi cell.", "charges_tried": ["+1", "0", "−1", "−2"], "site": "2 of 6", "place_angstrom": [6.29, 9.72, 11.12], "bonds_of_the_Ga_that_was_there_in_r2scan": "O at 1.81, O at 1.84, O at 1.84, O at 1.86 Å", "the_host_cells_atoms_by_number_of_bonds_in_r2scan": {"Ga": {"4": 6, "5": 8, "6": 1}, "In": {"5": 10, "6": 5}, "O": {"3": 24, "4": 36}, "Zn": {"4": 9, "5": 6}}, "structure_before_relaxing_made_from_the_r2scan_host": {"lattice_angstrom": [[10.762, 0.066, 0.097], [0.063, 10.805, 0.177], [0.095, 0.18, 10.939]], "positions_angstrom": {"Ga1": [2.59, 1.94, 9.95], "Ga2": [9.46, 5.18, 1.3], "Ga3": [8.39, 5.13, 3.94], "Ga4": [1.26, 4.55, 8.1], "Ga5": [4.01, 0.73, 1.12], "Ga6": [6.74, 2.55, 2.58], "Ga7": [10.68, 6.8, 5.81], "Ga8": [8.2, 8.57, 4.91], "Ga9": [0.87, 7.82, 10.65], "Ga10": [3.27, 10.95, 4.59], "Ga11": [10.82, 9.31, 8.26], "Ga12": [5.03, 8.96, 6.16], "Ga13": [10.84, 10.17, 5.41], "Ga14": [7.65, 3.0, 7.92], "In15": [9.28, 6.02, 9.02], "In16": [0.11, 2.49, 3.29], "In17": [4.53, 4.32, 8.61], "In18": [1.58, 4.73, 0.12], "In19": [3.79, 6.86, 1.08], "In20": [5.02, 1.25, 7.4], "In21": [2.47, 7.81, 7.76], "In22": [6.45, 4.66, 0.59], "In23": [7.12, 6.26, 6.6], "In24": [5.58, 7.35, 9.18], "In25": [9.94, 1.98, 0.24], "In26": [10.5, 1.49, 8.12], "In27": [7.66, 9.73, 8.04], "In28": [9.11, 10.71, 2.88], "In29": [1.54, -0.77, 1.87], "O30": [0.79, 1.58, 9.8], "O31": [6.65, 2.2, 6.33], "O32": [8.01, 4.81, 7.81], "O33": [10.56, 5.55, 7.14], "O34": [3.7, 5.92, 4.23], "O35": [1.93, 3.27, 3.97], "O36": [2.5, 5.78, 7.56], "O37": [8.74, 2.41, 9.47], "O38": [5.19, 3.3, 3.35], "O39": [0.21, 6.23, 1.0], "O40": [3.24, 0.99, 2.78], "O41": [0.17, 4.73, 9.59], "O42": [0.91, 6.65, 4.17], "O43": [9.47, 10.35, 9.03], "O44": [1.7, 10.01, 4.28], "O45": [2.45, 6.85, 10.43], "O46": [6.78, 5.02, 4.88], "O47": [5.78, 6.3, 1.88], "O48": [5.98, 2.78, 8.81], "O49": [10.55, 3.63, 1.44], "O50": [3.52, 1.16, 5.84], "O51": [9.92, 0.97, 4.46], "O52": [4.34, 8.73, 8.19], "O53": [4.11, 3.74, 6.53], "O54": [4.89, 8.53, 10.82], "O55": [5.25, 6.01, 7.52], "O56": [10.02, 9.07, 4.0], "O57": [6.51, 7.97, 5.59], "O58": [0.98, 3.03, 7.03], "O59": [4.65, 9.75, 4.46], "O60": [8.87, 6.41, 2.65], "O61": [7.66, 8.47, 0.38], "O62": [3.41, 2.37, 0.53], "O63": [7.3, 1.08, 3.52], "O64": [8.87, 6.82, 5.34], "O65": [8.54, 0.46, 0.73], "O66": [9.07, 2.29, 6.86], "O67": [7.85, 4.05, 2.41], "O68": [2.81, 10.54, 0.41], "O69": [7.53, 7.61, 8.38], "O70": [5.66, 10.69, 1.51], "O71": [9.84, 4.11, 4.41], "O72": [6.04, 10.35, 6.89], "O73": [6.3, 2.59, 0.79], "O74": [10.92, 0.94, 1.97], "O75": [0.5, 8.24, 6.59], "O76": [1.64, 9.1, 9.21], "O77": [10.29, 7.79, 9.43], "O78": [2.63, 3.78, 9.35], "O79": [3.59, 0.92, 8.82], "O80": [8.37, 5.52, 10.86], "O81": [0.57, 10.71, 7.01], "O82": [2.87, 4.91, 1.76], "O83": [3.44, 7.96, 5.93], "O84": [5.09, 5.59, 10.27], "O85": [6.61, 10.75, 9.64], "O86": [8.71, 9.92, 6.14], "O87": [10.83, 8.96, 1.07], "O88": [7.55, 9.1, 3.23], "O89": [2.63, 8.15, 2.28], "Zn90": [9.31, 9.74, 10.92], "Zn91": [3.38, 3.04, 2.48], "Zn92": [2.5, 2.79, 5.85], "Zn93": [7.36, 7.53, 2.01], "Zn94": [2.01, 5.19, 3.55], "Zn95": [7.1, 1.61, 10.35], "Zn96": [2.75, 7.88, 4.16], "Zn97": [6.07, 10.35, 3.41], "Zn98": [5.56, 3.35, 5.28], "Zn99": [5.35, 5.39, 3.52], "Zn100": [10.04, 3.86, 6.28], "Zn101": [10.63, 7.55, 2.73], "Zn102": [8.13, 1.13, 5.47], "Zn103": [3.49, 9.87, 9.66], "Zn104": [3.84, 5.79, 6.11], "Co105": [6.29, 9.72, 11.12]}}, "gap_in_hse06_ev": 2.61, "gap_in_r2scan_ev": 1.39, "levels": [{"charges": "+1/0", "above_valence_edge_in_hse06_ev": 0.84, "below_conduction_edge_in_hse06_ev": 1.77, "above_valence_edge_in_r2scan_ev": 0.55}, {"charges": "0/−1", "above_valence_edge_in_hse06_ev": 2.29, "below_conduction_edge_in_hse06_ev": 0.33, "above_valence_edge_in_r2scan_ev": 1.64}, {"charges": "−1/−2", "above_valence_edge_in_hse06_ev": null, "below_conduction_edge_in_hse06_ev": null, "notes_on_hse06": ["Here there is no value, as a carrier is spread over the cell at charge −2."]}], "vertical_levels": [{"from_charge": "+1", "to_charge": "0", "above_valence_edge_in_hse06_ev": 1.73, "below_conduction_edge_in_hse06_ev": 0.89}, {"from_charge": "0", "to_charge": "+1", "above_valence_edge_in_hse06_ev": 0.0, "below_conduction_edge_in_hse06_ev": 2.61}, {"from_charge": "−1", "to_charge": "0", "above_valence_edge_in_hse06_ev": 1.17, "below_conduction_edge_in_hse06_ev": 1.44}], "u_by_charge_in_hse06_ev": {"0": 1.44}, "states_in_hse06": [{"charge": "+1", "unpaired_electrons": 5, "carriers": "on or beside the defect", "lowest_of_the_charges_tried_at_fermi_levels": "below 0.84 eV", "formation_energy_in_r2scan_ev": 2.05, "correction_included_in_hse06_ev": 0.13, "bonds_of_the_added_Co": "O at 1.76, O at 1.76, O at 1.77, O at 1.81 Å", "atoms_with_most_spin": [{"atom": "Co105", "spin": 3.28}, {"atom": "O61", "spin": 0.47, "from_the_added_atom_angstrom": 1.8, "bonds": "Co at 1.76, Zn at 1.95, Zn at 1.97 Å"}, {"atom": "O85", "spin": 0.43, "from_the_added_atom_angstrom": 1.8, "bonds": "Co at 1.77, Zn at 2.06, In at 2.21 Å"}, {"atom": "O54", "spin": 0.4, "from_the_added_atom_angstrom": 1.8, "bonds": "Co at 1.76, In at 2.16, In at 2.17 Å"}], "other_minima": [{"uncorrected_energy_over_this_in_hse06_ev": 0.27, "unpaired_electrons": 3}], "unpaired_electrons_tried_in_either_method": [1, 3, 5], "starts": {"HSE06": 2, "r²SCAN": 18}, "largest_force_ev_per_angstrom": 0.027, "relaxed_positions_of_atoms_that_moved_over_0.15_angstrom": {"Ga1": [2.58, 2.11, 9.83], "Ga12": [5.09, 8.98, 5.95], "O32": [7.87, 4.81, 7.91], "O36": [2.31, 5.88, 7.36], "O52": [4.17, 8.7, 8.47], "O54": [5.08, 8.44, 10.99], "O59": [4.72, 9.81, 4.33], "O68": [2.86, 10.38, 0.49], "O72": [5.89, 10.24, 7.01], "O78": [2.67, 3.91, 9.29], "O83": [3.46, 8.13, 5.94], "Zn97": [6.14, 10.43, 3.31], "Zn103": [3.27, 9.98, 9.62]}}, {"charge": "0", "unpaired_electrons": 4, "carriers": "on or beside the defect", "lowest_of_the_charges_tried_at_fermi_levels": "above 0.84 eV and below 2.29 eV", "formation_energy_in_r2scan_ev": 2.61, "bonds_of_the_added_Co": "O at 1.82, O at 1.83, O at 1.85, O at 1.86 Å", "atoms_with_most_spin": [{"atom": "Co105", "spin": 3.11}, {"atom": "O61", "spin": 0.25, "from_the_added_atom_angstrom": 1.8, "bonds": "Co at 1.82, Zn at 1.91, Zn at 1.93 Å"}, {"atom": "O85", "spin": 0.21, "from_the_added_atom_angstrom": 1.9, "bonds": "Co at 1.85, Zn at 1.99, In at 2.15 Å"}, {"atom": "O54", "spin": 0.2, "from_the_added_atom_angstrom": 1.8, "bonds": "Co at 1.83, In at 2.09, In at 2.12 Å"}], "other_minima": [{"uncorrected_energy_over_this_in_hse06_ev": 0.43, "unpaired_electrons": 2}], "unpaired_electrons_tried_in_either_method": [0, 2, 4], "starts": {"HSE06": 2, "r²SCAN": 14}, "largest_force_ev_per_angstrom": 0.033, "relaxed_positions_of_atoms_that_moved_over_0.15_angstrom": {"Ga1": [2.57, 2.1, 9.83], "Ga12": [5.1, 8.96, 5.89], "O32": [7.86, 4.81, 7.91], "O36": [2.3, 5.9, 7.35], "O52": [4.19, 8.73, 8.46], "O54": [5.0, 8.41, 11.01], "O57": [6.52, 7.9, 5.44], "O59": [4.71, 9.82, 4.29], "O68": [2.81, 10.41, 0.5], "O70": [5.64, 10.81, 1.37], "O72": [5.93, 10.21, 6.94], "O78": [2.68, 3.9, 9.26], "O83": [3.47, 8.13, 5.94], "O89": [2.51, 8.08, 2.34], "Zn97": [6.13, 10.42, 3.22], "Zn103": [3.31, 9.93, 9.69]}}, {"charge": "−1", "unpaired_electrons": 3, "carriers": "on or beside the defect", "lowest_of_the_charges_tried_at_fermi_levels": "above 2.29 eV", "formation_energy_in_r2scan_ev": 4.25, "correction_included_in_hse06_ev": 0.11, "bonds_of_the_added_Co": "O at 1.91, O at 1.93, O at 1.96, O at 2.00 Å", "atoms_with_most_spin": [{"atom": "Co105", "spin": 2.68}], "unpaired_electrons_tried_in_either_method": [1, 3], "starts": {"HSE06": 1, "r²SCAN": 11}, "largest_force_ev_per_angstrom": 0.014, "relaxed_positions_of_atoms_that_moved_over_0.15_angstrom": {"In20": [5.14, 1.1, 7.57], "O70": [5.64, 10.86, 1.5], "O85": [6.6, 10.89, 9.43]}}, {"charge": "−2", "unpaired_electrons": 4, "carriers": "some spread over the cell", "bonds_of_the_added_Co": "O at 1.91, O at 1.93, O at 1.96, O at 2.00 Å", "atoms_with_most_spin": [{"atom": "Co105", "spin": 2.68}, {"atom": "O61", "spin": 0.1, "from_the_added_atom_angstrom": 1.9, "bonds": "Zn at 1.89, Co at 1.91, Zn at 1.91 Å"}], "other_minima": [{"uncorrected_energy_over_this_in_hse06_ev": 0.01, "unpaired_electrons": 2}], "unpaired_electrons_tried_in_either_method": [0, 2, 4], "starts": {"HSE06": 4, "r²SCAN": 13}, "largest_force_ev_per_angstrom": 0.03, "relaxed_positions_of_atoms_that_moved_over_0.15_angstrom": {"In20": [5.14, 1.1, 7.57], "O61": [7.62, 8.4, 0.25], "O70": [5.65, 10.84, 1.51], "O85": [6.6, 10.89, 9.43]}}]}